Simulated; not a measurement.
{"formula": "La5Sb2NSe", "space_group": "P4/mmm", "property": "Bader charges", "method": {"name": "r²SCAN+rVV10, with Bader's analysis of the density", "program": "our DFT code", "known_error": "In our tests on over 100 crystals, our DFT code's and VASP's mean charges of an element differed by 0.01 e in the median, and by about 0.3 e at most, in perchlorates, where our DFT code's match a calculation with all the electrons."}, "notes": ["Sites are numbered by element in the order of the structure's list, and are given only where an element's atoms differ by 0.05 e or more.", "A Bader charge is not an oxidation state: in a salt it's usually smaller, and in an alloy it also counts how the atoms share the space.", "Our own script averages the atoms' charges, and gives any maximum of the density on a bond between two like atoms of a non-metal or metalloid to those atoms.", "Electrons between the atoms, as in an electride, count as an atom's unless the density has a maximum there.", "The values leave out spin–orbit coupling."], "values": {"mean_charges_e": {"La": 1.41, "Sb": -1.85, "N": -1.78, "Se": -1.57}, "charges_of_unlike_sites_e": {"La1": 1.51, "La2": 1.32, "La3": 1.45}, "mean_basin_volumes_Å3": {"La": 24.8, "Sb": 44.1, "N": 14.3, "Se": 39.6}}, "structure": {"cell": {"a": 4.762, "c": 11.742}, "sites": [["La", "1a", 0, 0, 0], ["La", "2e", 0, 0.5, 0.5], ["La", "2h", 0.5, 0.5, 0.2483], ["Sb", "2g", 0, 0, 0.2847], ["N", "1d", 0.5, 0.5, 0.5], ["Se", "1c", 0.5, 0.5, 0]], "relaxed_in": "r²SCAN+rVV10", "starting_structure": "a calculated one from the Alexandria database"}, "ground_state": {"method": "r²SCAN+rVV10", "program": "our DFT code", "energy_above_hull_meV_per_atom": 113, "magnetic_order": "none"}, "run_times": {"this_property": ["Our DFT code, r²SCAN+rVV10 single point with Bader charges (9 atoms, 384 k-points): 58 s on 4 vCPUs (Intel Xeon)."]}}